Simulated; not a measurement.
{"formula": "PbF2", "space_group": "Fm-3m", "property": "relaxed structure and ground state", "method": {"name": "rev-vdW-DF2", "program": "VASP 6.6.1", "in_general": "The crystal is relaxed with density functional theory in VASP, a plane-wave PAW code, using rev-vdW-DF2, a nonlocal van der Waals functional, with spin. DFT starts from a learned potential's guess (PET-MAD or PET-OMat) where that lies near the starting structure, and from the starting structure too where the guess goes far. A few collinear magnetic orders are tried wherever a moment survives, and the relaxation keeps the starting symmetry unless such an order lowers it. All this is at 0 K, for perfectly ordered crystals, without zero-point energy, spin–orbit coupling or a Hubbard U. VASP gives the energies, forces and stresses, and our own optimiser moves the atoms and the cell, with the stress corrected for the finite cutoff.", "caveats": ["Spin–orbit coupling, which is left out, may narrow this gap. In our tests on 186 insulators with lead, pooled over methods from PBE and r²SCAN to hybrids and G₀W₀, it took 0.3 eV off the gap in the median, and up to 1.4."]}, "values": {"volume_Å3_per_atom": 17.56, "density_g_per_cm3": 7.73, "formation_energy_eV_per_atom": -2.449, "band_gap_eV": 4.41, "least_direct_gap_eV": 4.56, "magnetic_order": "none"}, "structure": {"cell": {"a": 5.951}, "sites": [["Pb", "4a", 0, 0, 0], ["F", "8c", 0.25, 0.25, 0.25]], "relaxed_in": "rev-vdW-DF2", "starting_structure": "a measured one from the Crystallography Open Database", "before_relaxation": {"space_group": "Fm-3m", "cell": {"a": 5.94}, "sites": [["Pb", "4a", 0, 0, 0], ["F", "8c", 0.25, 0.25, 0.25]]}}, "measured": ["Measured at an unlisted temperature: a = 5.940 Å (Achary and Tyagi, Powder Diffraction, 2005; COD 9014557). The relaxed volume is 0.6% larger."], "notes_on_the_results": {"notes": ["Relaxed PbF₂: space group Fm-3m, 3 atoms in the primitive cell, 17.56 Å³ per atom, 7.73 g/cm³", "Neighbours: Pb has 8 F at 2.58 Å [PbF₈ cube]. F has 4 Pb at 2.58 Å.", "Formation energy: −2.449 eV per atom, from fcc Pb (space group Fm-3m) and F₂ molecules.", "Magnetism: no moments survive from a start with parallel spins.", "Band gap (rev-vdW-DF2): 4.41 eV, indirect, from W to X. The least direct gap is 4.56 eV, at X. Spin–orbit coupling, which is left out, may narrow this gap. In our tests on 186 insulators with lead, pooled over methods from PBE and r²SCAN to hybrids and G₀W₀, it took 0.3 eV off the gap in the median, and up to 1.4."]}, "run_times": {"this_calculation": ["VASP, rev-vdW-DF2 single point (3 atoms, 5×5×5 k-mesh, spin-polarised, light settings): 11 s on 16 vCPUs (Intel Xeon).", "The learned potential PET-OMat, finite-difference Hessian to precondition DFT's relaxation, 2 runs (3 atoms): 7 to 9 s each on 4 vCPUs (AMD EPYC).", "VASP, rev-vdW-DF2 relaxation, 2 runs (3 atoms, 3 steps): 33 s (5×5×5 k-mesh) and 37 s (7×7×7 k-mesh) on 16 vCPUs.", "VASP, rev-vdW-DF2 single point with band energies (3 atoms, 6×6×6 k-mesh, bands at 56 k-points): 28 s on 16 vCPUs (AMD EPYC).", "Together these used 30 vCPU-minutes."]}}